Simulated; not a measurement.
{"material": "amorphous Nb₀.₇Al₀.₃O₂.₂ on GaN", "family": "amorphous insulators on GaN and silicon carbide", "design": {"channel": "GaN", "host": "Nb", "guest": "Al", "share": 0.3, "nitrogen": 0}, "what": "one cell of amorphous Nb₀.₇Al₀.₃O₂.₂", "formula": "Al9Nb21O66", "method": "Quenched from the melt with the learned potential PET-MAD, which also gave the vibrations, and relaxed with its cell in r²SCAN (our DFT code). The gap with vibrations is from one snapshot, so its difference from the gap at rest is noisy. A gap is at Γ. It passes over one filled level for every 20 anions, and up to as many empty ones that are spread over fewer than ten atoms. The number of empty levels that are passed over is 0 in r²SCAN, 0 in HSE06, and in dielectric-dependent PBE0 0 at rest and 2 in the snapshot. So those four gaps may not all end on the same level. With no empty level passed over in each, and the same filled ones, the gaps would be 3.62, 4.68, 5.56 and 5.20 eV. Our DFT code is version 0.2.0, and VASP is version 6.6.1, in our patched build r10. PET-MAD gives forces in two ways, as the gradient of its energy and by a quicker direct prediction, which needn't agree with it. This cell was quenched with the gradient, and the glasses in the method's own check against measurements with the direct forces. The optical permittivity is from r²SCAN in VASP.", "check_against_measurements": {"summary": "Barriers for holes were compared with 18 photoemission values from three groups, mostly of simple oxides on GaN. A change of insulator within one group's values was 0.63 eV off, against 1.03 eV for predicting no change, but among the metal oxides alone it was hardly better than predicting no change. Barriers for electrons failed the same check (1.6 eV off, no better than no change), and oxynitrides, the interface's own dipole and the other properties are unchecked.", "properties": {"barrier for holes": {"bar": "missed, with an error in a change of 0.63 eV, where 0.5 was allowed and predicting no change gives 1.03", "least_change_taken_as_resolved": "0.65 eV"}}, "failed": {"barrier for electrons": "an error in a change of 1.63 eV, against a bar of 0.50 and 1.60 for predicting no change"}}, "known_limit": "Against 12 measured cases on GaN and SiC, ten of this method's conduction edges were within about 0.8 eV, as often high as low. MgO's was about 3 eV too low, and that of an oxide of Al and Ti 1.5 eV too high. So a change in the barrier for electrons between insulators was no better than predicting none.", "caveats": ["By our own rule, a cell is partly crystallised if its cations' strongest Bragg peak is over half a perfect crystal's. Glassy ones have 0.15 to 0.4 of it, and some lie between.", "The hybrid's gaps of these glasses can miss those of real films by about 2 eV either way. Silica's is 9.9 eV against a measured 8.9 (Afanas'ev and Stesmans, 2000), and MgO's barriers on GaN are 2.3 eV for holes and 0.1 for electrons, against a measured 1.2 and 2.8 (Supardan and colleagues, 2019)."], "quench_ps": 14.4, "partly_crystallised": false, "density_g_cm3": 3.651, "optical_permittivity_zz": 3.822, "gap_ev": {"r2scan": 3.617, "hse06": 4.684, "dielectric_dependent_pbe0": 5.558, "dielectric_dependent_pbe0_with_vibrations": 5.498}, "cations": {"Al": {"anions_around": 4.111, "median_bond_angstrom": 1.769}, "Nb": {"anions_around": 5.238, "median_bond_angstrom": 1.923}}, "largest_force_left_ev_angstrom": 0.014, "structure_from_learned_potential": {"lattice_angstrom": [[11.439, 0.0, 0.0], [0.0, 11.439, 0.0], [0.0, 0.0, 11.439]], "sites_fractional": [["Al", 0.8788, 0.0937, 0.9921], ["O", 0.8499, 0.8303, 0.6147], ["O", 0.0048, 0.465, 0.8777], ["O", 0.7644, 0.3638, 0.5092], ["Nb", 0.1518, 0.3897, 0.8014], ["Nb", 0.8975, 0.536, 0.7614], ["Nb", 0.0409, 0.4161, 0.0467], ["Nb", 0.6908, 0.8288, 0.6459], ["O", 0.1774, 0.2809, 0.6899], ["O", 0.6246, 0.8481, 0.4973], ["O", 0.1912, 0.8616, 0.7396], ["Nb", 0.8452, 0.8044, 0.9676], ["O", 0.8935, 0.4775, 0.085], ["O", 0.4741, 0.0163, 0.4298], ["O", 0.9874, 0.6415, 0.2375], ["Nb", 0.509, 0.2243, 0.3106], ["Nb", 0.958, 0.1858, 0.2421], ["O", 0.0909, 0.085, 0.7534], ["Al", 0.9141, 0.9194, 0.507], ["O", 0.0269, 0.0512, 0.9835], ["O", 0.7857, 0.9729, 0.9668], ["O", 0.2558, 0.081, 0.5621], ["O", 0.798, 0.7048, 0.0918], ["O", 0.2367, 0.4136, 0.2764], ["O", 0.1291, 0.3085, 0.9442], ["Al", 0.3736, 0.5689, 0.7597], ["O", 0.0755, 0.5047, 0.685], ["O", 0.4046, 0.8765, 0.636], ["Nb", 0.6474, 0.9894, 0.4047], ["Al", 0.577, 0.699, 0.8572], ["Al", 0.1734, 0.5668, 0.58], ["O", 0.2487, 0.6537, 0.2649], ["O", 0.9692, 0.8334, 0.3937], ["O", 0.2756, 0.463, 0.5185], ["Al", 0.3203, 0.7851, 0.7239], ["Al", 0.2697, 0.5299, 0.1795], ["O", 0.6679, 0.5201, 0.1687], ["Nb", 0.0901, 0.9442, 0.838], ["O", 0.9654, 0.8524, 0.0663], ["O", 0.4313, 0.83, 0.2235], ["Nb", 0.1134, 0.9497, 0.1072], ["O", 0.8689, 0.5723, 0.5949], ["O", 0.7035, 0.2134, 0.6787], ["O", 0.8867, 0.2005, 0.3827], ["O", 0.0599, 0.0614, 0.2305], ["O", 0.6127, 0.3507, 0.9535], ["Nb", 0.5571, 0.4652, 0.0642], ["O", 0.6284, 0.1248, 0.8875], ["O", 0.9379, 0.2183, 0.6095], ["O", 0.3442, 0.2006, 0.3345], ["O", 0.142, 0.8402, 0.2194], ["O", 0.5126, 0.0895, 0.2092], ["Nb", 0.7917, 0.5275, 0.4556], ["O", 0.9506, 0.8674, 0.835], ["Nb", 0.7913, 0.2116, 0.5354], ["Nb", 0.2653, 0.3306, 0.4063], ["O", 0.4516, 0.3604, 0.4288], ["O", 0.791, 0.0217, 0.4958], ["O", 0.6243, 0.5309, 0.4728], ["O", 0.1834, 0.8914, 0.966], ["O", 0.6406, 0.6919, 0.715], ["O", 0.7873, 0.4271, 0.7826], ["O", 0.8479, 0.1494, 0.1326], ["O", 0.6426, 0.1727, 0.4066], ["O", 0.8474, 0.2152, 0.9021], ["Nb", 0.8238, 0.5837, 0.2019], ["O", 0.4237, 0.6493, 0.4254], ["Nb", 0.0774, 0.7296, 0.3329], ["Al", 0.354, 0.7447, 0.326], ["Nb", 0.0933, 0.1479, 0.5978], ["O", 0.5681, 0.5781, 0.9481], ["Nb", 0.7036, 0.2572, 0.8442], ["O", 0.6446, 0.9457, 0.7441], ["O", 0.1319, 0.2542, 0.4573], ["O", 0.6901, 0.9369, 0.2715], ["Nb", 0.4673, 0.5136, 0.5018], ["O", 0.4729, 0.5078, 0.6634], ["O", 0.4214, 0.7075, 0.8187], ["Nb", 0.4328, 0.9666, 0.1337], ["O", 0.041, 0.3123, 0.1768], ["O", 0.2797, 0.0146, 0.1241], ["O", 0.2756, 0.8469, 0.4166], ["O", 0.5044, 0.9516, 0.9907], ["O", 0.668, 0.8058, 0.9199], ["O", 0.4054, 0.5038, 0.1137], ["Al", 0.6375, 0.9662, 0.9029], ["O", 0.03, 0.0132, 0.5364], ["O", 0.2909, 0.4668, 0.8329], ["Nb", 0.3465, 0.9597, 0.5108], ["O", 0.1063, 0.6417, 0.4683], ["O", 0.2742, 0.6478, 0.6668], ["O", 0.1536, 0.522, 0.0785], ["O", 0.5418, 0.3256, 0.198], ["O", 0.7752, 0.6557, 0.3488], ["O", 0.8647, 0.4592, 0.328], ["O", 0.8623, 0.6626, 0.8559]]}, "structure_after_r2scan": {"lattice_angstrom": [[11.223, -0.02, 0.181], [-0.02, 11.766, -0.232], [0.181, -0.232, 11.201]], "sites_fractional": [["Al", 0.8895, 0.0917, 0.9823], ["O", 0.823, 0.8493, 0.6142], ["O", 0.0035, 0.4611, 0.8793], ["O", 0.7619, 0.3641, 0.519], ["Nb", 0.1517, 0.3904, 0.7974], ["Nb", 0.8973, 0.5292, 0.7588], ["Nb", 0.0371, 0.4147, 0.0475], ["Nb", 0.659, 0.8386, 0.6359], ["O", 0.1717, 0.2813, 0.6806], ["O", 0.6261, 0.86, 0.4724], ["O", 0.2273, 0.8916, 0.7128], ["Nb", 0.8542, 0.8008, 0.9596], ["O", 0.8877, 0.4778, 0.0872], ["O", 0.4588, 0.0072, 0.4458], ["O", 0.9906, 0.6401, 0.2418], ["Nb", 0.5089, 0.2369, 0.3139], ["Nb", 0.9633, 0.1843, 0.2388], ["O", 0.0831, 0.0849, 0.7517], ["Al", 0.8957, 0.9264, 0.5024], ["O", 0.0394, 0.0439, 0.9786], ["O", 0.802, 0.9683, 0.9545], ["O", 0.2507, 0.0801, 0.565], ["O", 0.8069, 0.7084, 0.0922], ["O", 0.2276, 0.4197, 0.2821], ["O", 0.1285, 0.3084, 0.9373], ["Al", 0.37, 0.5775, 0.7709], ["O", 0.0742, 0.5048, 0.6844], ["O", 0.4387, 0.8557, 0.6311], ["Nb", 0.6366, 0.9967, 0.3845], ["Al", 0.5829, 0.6988, 0.8577], ["Al", 0.1715, 0.5768, 0.5843], ["O", 0.2511, 0.6557, 0.2674], ["O", 0.9606, 0.8321, 0.3946], ["O", 0.2702, 0.4691, 0.5207], ["Al", 0.3374, 0.7879, 0.7273], ["Al", 0.2646, 0.5292, 0.1836], ["O", 0.6626, 0.5323, 0.169], ["Nb", 0.1044, 0.947, 0.8298], ["O", 0.9758, 0.8503, 0.061], ["O", 0.4392, 0.8262, 0.235], ["Nb", 0.1206, 0.9424, 0.1067], ["O", 0.8657, 0.5671, 0.596], ["O", 0.6912, 0.209, 0.684], ["O", 0.8801, 0.2089, 0.3773], ["O", 0.0635, 0.0583, 0.2261], ["O", 0.6131, 0.3494, 0.9537], ["Nb", 0.5593, 0.4703, 0.0605], ["O", 0.6415, 0.1207, 0.9064], ["O", 0.9287, 0.2135, 0.6097], ["O", 0.3389, 0.2119, 0.3146], ["O", 0.1449, 0.8382, 0.2196], ["O", 0.521, 0.0818, 0.2382], ["Nb", 0.7846, 0.5193, 0.4553], ["O", 0.976, 0.8534, 0.8246], ["Nb", 0.7812, 0.2131, 0.5338], ["Nb", 0.2567, 0.3308, 0.4044], ["O", 0.4404, 0.3539, 0.4385], ["O", 0.7815, 0.0313, 0.4804], ["O", 0.6135, 0.5098, 0.4517], ["O", 0.1973, 0.8905, 0.9541], ["O", 0.6326, 0.6996, 0.705], ["O", 0.7908, 0.4195, 0.7839], ["O", 0.8537, 0.1455, 0.1282], ["O", 0.6329, 0.1789, 0.4158], ["O", 0.861, 0.2109, 0.8965], ["Nb", 0.8226, 0.5944, 0.203], ["O", 0.4221, 0.649, 0.4347], ["Nb", 0.0778, 0.7333, 0.3385], ["Al", 0.3575, 0.7421, 0.3355], ["Nb", 0.0867, 0.143, 0.5944], ["O", 0.5725, 0.5773, 0.9419], ["Nb", 0.7091, 0.2483, 0.8502], ["O", 0.6261, 0.9489, 0.7514], ["O", 0.1244, 0.2463, 0.4488], ["O", 0.6927, 0.9386, 0.2508], ["Nb", 0.4569, 0.5138, 0.5043], ["O", 0.4729, 0.5191, 0.6665], ["O", 0.4225, 0.7118, 0.832], ["Nb", 0.4437, 0.9605, 0.1519], ["O", 0.0407, 0.3104, 0.1734], ["O", 0.2905, 0.0034, 0.1327], ["O", 0.2705, 0.8401, 0.4297], ["O", 0.5162, 0.9477, 0.0046], ["O", 0.677, 0.8047, 0.9197], ["O", 0.4037, 0.4992, 0.1154], ["Al", 0.6468, 0.9644, 0.9089], ["O", 0.0193, 0.0128, 0.5301], ["O", 0.2901, 0.4697, 0.8333], ["Nb", 0.3378, 0.9477, 0.5348], ["O", 0.1055, 0.6533, 0.4769], ["O", 0.2704, 0.6553, 0.6802], ["O", 0.1513, 0.5191, 0.08], ["O", 0.5521, 0.3274, 0.1982], ["O", 0.7693, 0.6522, 0.3581], ["O", 0.8611, 0.4591, 0.3235], ["O", 0.8644, 0.6598, 0.855]]}, "run_times": ["r²SCAN and HSE06 on the channel's crystal in our DFT code (4 atoms): 11 s on 16 vCPUs (Intel Xeon).", "melt and quench of the insulator on the channel with PET-MAD, 10 runs (286 atoms): 745 to 2,671 s each on 16 vCPUs (AMD EPYC, Intel Xeon).", "r²SCAN relaxation of the stack in our DFT code, 10 runs (376 atoms): 476 to 778 s each on 16 vCPUs (AMD EPYC, Intel Xeon).", "melt, quench and vibrations of the glass with PET-MAD, on its energy's gradient, 6 runs (96 atoms): 3,819 to 3,945 s each on 4 vCPUs (AMD EPYC).", "r²SCAN relaxation of the glass in our DFT code, 6 runs (96 atoms): 129 to 460 s each on 16 vCPUs (AMD EPYC, Intel Xeon).", "levels of the glass in our DFT code, once with HSE06 and twice with dielectric-dependent PBE0, 6 runs (96 atoms): 182 to 456 s each on 16 vCPUs (AMD EPYC, Intel Xeon)."]}